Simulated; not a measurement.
{"formula": "MoO3", "space_group": "Pc", "property": "Seebeck coefficient against doping and temperature", "of": {"carriers": "holes"}, "method": {"name": "Boltzmann equation at a constant relaxation time, on r²SCAN's bands with spin–orbit coupling and without rVV10", "program": "The DFT code and BoltzTraP2 26.3.1", "known_error": "In our only tests with gaps over 1 eV in r²SCAN, on three oxides and TiCoSb, whose gaps reach 2.2 eV, it fell short of all 14 measured coefficients, typically by a third."}, "notes": ["BoltzTraP2 interpolated the bands from 434 k-points that symmetry leaves distinct, and misses further points near the edges by about 2 meV.", "Each mass is that of one parabolic band with as many holes and the same conductivity or Seebeck coefficient.", "The values without an axis are for grains of all orientations side by side. In so low a symmetry the axes are the conductivity's principal ones, which are found anew at each doping and temperature.", "While one sign of carrier conducts, the coefficient depends on how the relaxation time changes with energy, and not on its length. The second set of values has scattering in proportion to the density of states, which in doped crystals missed measurements by more, nearly always falling short, and sometimes had the wrong sign.", "Doping only moves the Fermi level in the static crystal's bands, which is crude at 10²¹ per cm³. Phonon drag and polarons are left out, and whether the crystal can be so doped or so heated isn't calculated.", "The remaining notes are on the crystal's structure and ground state.", "The gap in r²SCAN+rVV10 is typically 20 to 30% too narrow, by our tests."], "caution": "Some of these results are doubtful; see the notes after them.", "structure": {"cell": {"a": 7.474, "b": 5.168, "c": 5.364, "beta": 90.73}, "sites": [["Mo", "2a", 0, 0.2684, 0], ["Mo", "2a", 0.4997, 0.2498, 0.0074], ["O", "2a", 0.0689, 0.452, 0.6666], ["O", "2a", -0.018, 0.0423, 0.2409], ["O", "2a", 0.2742, 0.1612, -0.0282], ["O", "2a", 0.5693, -0.0465, 0.7526], ["O", "2a", 0.4804, 0.548, 1.1624], ["O", "2a", 0.7732, 0.3379, 0.942]], "relaxed_in": "r²SCAN+rVV10", "starting_structure": "a calculated one from the Alexandria database"}, "values": {"net_doping_per_cm3": [1e+18, 1e+19, 1e+20, 1e+21], "seebeck_coefficient_microvolt_per_K": {"300 K": [698, 500, 307, 156], "600 K": [837, 639, 442, 256], "900 K": [887, 688, 490, 295]}, "seebeck_coefficient_with_scattering_by_density_of_states_microvolt_per_K": {"300 K": [622, 424, 231, 69], "600 K": [741, 543, 347, 170], "900 K": [817, 619, 422, 234]}, "seebeck_coefficient_by_axis_microvolt_per_K": {"best conducting": {"300 K": [684, 486, 292, 133], "600 K": [812, 614, 418, 234], "900 K": [869, 671, 473, 280]}, "second": {"300 K": [692, 495, 301, 145], "600 K": [827, 629, 432, 248], "900 K": [882, 684, 486, 291]}, "third": {"300 K": [800, 603, 414, 254], "600 K": [906, 708, 510, 308], "900 K": [920, 721, 523, 321]}}, "conductivity_over_relaxation_time_1e18_per_ohm_m_s": {"300 K": [0.0072, 0.072, 0.71, 6.4], "600 K": [0.0064, 0.064, 0.64, 6.2], "900 K": [0.0059, 0.059, 0.59, 5.8]}, "conductivity_over_relaxation_time_by_axis_1e18_per_ohm_m_s": {"best conducting": {"300 K": [0.011, 0.11, 1.1, 9.1], "600 K": [0.0083, 0.082, 0.82, 7.6], "900 K": [0.0069, 0.069, 0.69, 6.7]}, "second": {"300 K": [0.0085, 0.085, 0.84, 7.3], "600 K": [0.007, 0.07, 0.69, 6.6], "900 K": [0.0062, 0.062, 0.62, 6.1]}, "third": {"300 K": [0.002, 0.02, 0.2, 2.9], "600 K": [0.0039, 0.039, 0.4, 4.4], "900 K": [0.0046, 0.046, 0.46, 4.7]}}, "fermi_level_below_the_valence_band_top_eV": {"300 K": [-0.14, -0.08, -0.02, 0.06], "600 K": [-0.36, -0.24, -0.12, 0.01], "900 K": [-0.59, -0.42, -0.24, -0.05]}, "conductivity_mass_in_electron_masses": {"300 K": [3.9, 3.9, 4.0, 4.4], "600 K": [4.4, 4.4, 4.4, 4.5], "900 K": [4.8, 4.8, 4.8, 4.8]}, "seebeck_mass_in_electron_masses": {"300 K": [4.9, 4.9, 5.0, 6.4], "600 K": [7.1, 7.2, 7.2, 7.7], "900 K": [7.0, 7.0, 7.0, 7.0]}, "highest_power_factor_over_relaxation_time_1e10_W_per_m_K2_s": {"300 K": 16, "600 K": 41, "900 K": 51}, "doping_at_that_power_factor_per_cm3": {"300 K": 1e+21, "600 K": 1e+21, "900 K": 1e+21}, "seebeck_coefficient_at_that_power_factor_microvolt_per_K": {"300 K": 156, "600 K": 256, "900 K": 295}, "gap_of_these_bands_eV": 2.67}, "ground_state": {"method": "r²SCAN+rVV10", "program": "dft", "energy_above_hull_meV_per_atom": 17, "magnetic_order": "none"}, "notes_on_the_results": {"notes": ["The bands have a gap of 2.67 eV, against a gap of 2.73 eV without spin–orbit coupling.", "Within 0.3 eV of their top, the valence bands have maxima at Γ (one valley), at Γ (one valley, 0.07 eV lower), at Γ (one valley, 0.13 eV lower), at the zone-boundary point k = (0, 0.5, 0.5) (one valley, 0.13 eV lower) and further off at other points. Here k is in the reciprocal axes of the conventional cell. Valleys with a barrier of under 15 meV between them count as one.", "The highest power factor is sought among the dopings of 10¹⁷ to 10²¹ per cm³ that give the coefficient the carriers' own sign, and leave the Fermi level within 0.5 eV of the gap. At 300, 600 and 900 K it is still rising at one of those limits.", "The remaining notes are on the crystal's structure and ground state.", "The crystal's relaxation moved far from the starting structure.", "The crystal's strongest bonds, judged by their lengths, formed layers before its relaxation, and now form a three-dimensional network.", "The crystal lies 17 meV per atom above another structure of this formula, in space group P2_1/c."]}, "run_times": {"this_property": ["r²SCAN single point (16 atoms, 48 k-points): 11 s on 4 vCPUs (AMD EPYC).", "r²SCAN single point (16 atoms, 200 k-points): 14 s on 16 vCPUs (AMD EPYC).", "r²SCAN single point with band energies, 2 runs (16 atoms, 48 k-points): 10 s (bands at 81 k-points) and 15 s (bands at 103 k-points) on 16 vCPUs (AMD EPYC).", "r²SCAN single point with band energies (16 atoms, 48 k-points, bands at 15 k-points): 16 s on 4 vCPUs (AMD EPYC).", "r²SCAN+SOC single point with band energies, 4 runs (16 atoms, 48 k-points): from 23 s (bands at 63 k-points) to 1.9 min (bands at 149 k-points) on 16 vCPUs (Intel Xeon), summing to 4.8 min.", "BoltzTraP2, band interpolation and Boltzmann transport (16 atoms, 36 bands, 434 irreducible k-points): 11 s on 4 vCPUs (AMD EPYC).", "BoltzTraP2, band interpolation and search for valleys (16 atoms, 36 bands, 434 irreducible k-points): 4 s on 4 vCPUs (AMD EPYC).", "Together these used 90 vCPU-minutes."]}}